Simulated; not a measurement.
{"formula": "In2S3", "space_group": "C2/m", "property": "elastic stiffness", "method": {"name": "r²SCAN, from the stresses under strains of about 1% with the atoms relaxed, at 0 K", "program": "dft", "known_error": "In our tests of r²SCAN on semiconductors and insulators without moments, the bulk modulus was typically 6% from the measured one (167 crystals), and the shear modulus 4%, mostly too high (57)."}, "notes": ["The constants are the independent ones, in Voigt's notation, with x along a and y in the plane of a and b.", "The first three moduli are a polycrystal's, as Hill's means of Reuss's and Voigt's bounds, and they give the sound speeds and the Debye temperature. The hydrostatic bulk modulus is a single crystal's, in the limit of zero pressure. The minimum conductivity is Cahill's estimate of what vibrations alone would carry in the same solid fully disordered, at high temperature, and isn't the crystal's.", "An elastically stable crystal can still have unstable vibrations."], "structure": {"cell": {"a": 16.496, "b": 3.947, "c": 7.531, "beta": 102.71}, "sites": [["In", "4i", 0.0883, 0, 0.3036], ["In", "4i", 0.3369, 0, 0.1858], ["S", "4i", 0.1713, 0, 0.0598], ["S", "4i", 0.1825, 0, 0.6063], ["S", "4i", 0.4989, 0, 0.2462]], "relaxed_in": "r²SCAN", "starting_structure": "a calculated one from the Open Quantum Materials Database"}, "values": {"bulk_modulus_GPa": 60.7, "shear_modulus_GPa": 22.4, "young_modulus_GPa": 59.8, "poisson_ratio": 0.34, "elastically_stable": true, "elastic_constants_GPa": {"C11": 73.2, "C12": 50.6, "C13": 47.1, "C22": 119, "C23": 28.3, "C33": 107, "C44": 13.6, "C55": 22.2, "C66": 33.7, "C15": -5.0, "C25": 6.5, "C35": 1.4, "C46": 6.5}, "density_g_per_cm3": 4.52, "hydrostatic_bulk_modulus_GPa": 60.2, "bulk_modulus_bounds_GPa": [60.2, 61.2], "shear_modulus_bounds_GPa": [19.4, 25.4], "universal_anisotropy_index": 1.6, "bulk_over_shear_modulus": 2.71, "young_moduli_along_x_y_z_GPa": [36.7, 79.0, 74.9], "linear_compressibilities_along_x_y_z_per_TPa": [7.87, 3.88, 4.86], "longitudinal_sound_speed_km_per_s": 4.47, "transverse_sound_speed_km_per_s": 2.23, "mean_sound_speed_km_per_s": 2.5, "debye_temperature_K": 258, "minimum_lattice_thermal_conductivity_W_per_m_K": 0.6}, "measured": ["Measured on In2S3 (I41/amd): bulk modulus 57 GPa (powder, 300 K, synchrotron X-ray diffraction in a diamond anvil cell).", "Measured on In2S3 (I41/amd): bulk modulus 63 GPa (powder, high-pressure X-ray diffraction).", "Measured on In2S3 (β, I41/amd): density 4.61 g/cm³.", "Measured on In2S3 (I41/amd): density 4.63 g/cm³."], "ground_state": {"method": "r²SCAN", "program": "dft", "energy_above_hull_meV_per_atom": 30, "magnetic_order": "none"}, "notes_on_the_results": {"notes": ["The remaining notes are on the crystal's structure and ground state.", "The crystal lies 30 meV per atom above another structure of this formula, a measured one (COD 4000813) in space group I4_1/amd.", "At its size, the gap in r²SCAN is typically 20 to 40% too narrow, by our tests, and can be under half the real one."]}, "run_times": {"this_property": ["r²SCAN relaxation in a fixed cell for the elastic constants, 9 runs (10 atoms, 240 k-points): from 8 s (3 steps) to 29 s (5 steps) on 16 vCPUs (AMD EPYC), summing to 3.0 min."]}}